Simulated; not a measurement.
{"formula": "Ta2CuZn", "space_group": "P4mm", "property": "orbital make-up of the electronic states", "method": {"name": "r²SCAN, with Löwdin's projections of the states", "program": "our DFT code", "known_error": "In our tests on 61 crystals, our DFT code and VASP agreed within 0.05 eV on a centre and 1 point on a share nine times in ten, but another choice of orbitals often changes a share by 10 to 60% of itself, and typically moves a centre by 0.1 eV, or by 0.3 for an early metal's d and 0.7 for a metal's p."}, "notes": ["Our DFT code projects the states on free atoms' orbitals, made orthogonal by Löwdin's method, and our own script averages over energy, so counts and shares are approximate.", "A shell's centre is the mean energy of the middle 80% of its filled states, over all its element's atoms, and its marks are the means around their 10% and 90% points. Its count includes its share of the bonds, so a formally empty shell has one too.", "In our tests against measurement (in arXiv:1505.05245 and arXiv:2007.11150), r²SCAN put the d states of Zn and Cd 1.6 to 3.2 eV too high.", "Energies are from the Fermi level, and states are counted down to −12 eV, or −17 for Ta 5d and Zn 3d. A shell may have gaps between its marks, so its centre is a mean and needn't be a level. Weight in a distant band can pull a mark far out, and the centre too.", "Densities of states are of both spins, and are converged to about 5%, except beside narrow peaks and in dips. Those at the Fermi level are averaged over about 0.1 eV, so beside a steep edge they take in its tail.", "The rest of the states lies in shells that aren't named, such as most elements' outer s, or in no orbital, as between the atoms. Most metals' empty p shells aren't projected on, so their neighbours' counts and shares take in part of that weight.", "These states are calculated without spin–orbit coupling, which would split Ta 5d."], "values": {"filled_shells": {"Ta 5d": {"electrons_per_atom": 4.2, "centre_eV": -2.13, "lower_mark_eV": -4.5, "upper_mark_eV": -0.4}, "Cu 3d": {"electrons_per_atom": 9.7, "centre_eV": -3.42, "lower_mark_eV": -4.4, "upper_mark_eV": -2.4}, "Zn 3d": {"electrons_per_atom": 9.9, "centre_eV": -7.51, "lower_mark_eV": -7.9, "upper_mark_eV": -6.9}}, "states_at_the_fermi_level_per_eV_per_atom": 0.61, "mean_states_per_eV_per_atom_in_ranges_from_the_fermi_level": {"−1.5 to 0 eV": 0.76, "−0.3 to 0 eV": 0.69, "0 to 0.3 eV": 0.53, "0 to 1.5 eV": 0.42}, "shares_at_the_fermi_level_percent": {"Ta 5d": 73, "Cu 3d": 5, "Zn 3d": 1, "the rest": 22}, "states_at_the_fermi_level_per_eV_per_atom_of_its_element": {"Ta 5d": 0.9, "Cu 3d": 0.11, "Zn 3d": 0.014}}, "structure": {"cell": {"a": 2.798, "c": 7.824}, "sites": [["Ta", "1a", 0, 0, 0], ["Ta", "1b", 0.5, 0.5, 0.2962], ["Cu", "1a", 0, 0, 0.5399], ["Zn", "1b", 0.5, 0.5, 0.7407]], "relaxed_in": "r²SCAN", "starting_structure": "a calculated one from the Alexandria database"}, "ground_state": {"method": "r²SCAN", "program": "our DFT code", "energy_above_hull_meV_per_atom": 65, "magnetic_order": "none"}, "notes_on_the_results": {"notes": ["Within 1.5 eV of the Fermi level the density of states, per eV and atom and averaged over about 0.1 eV, is highest (1.09) at −1.25 eV. It stays above half of that from −2.12 to +0.13 eV, which reaches beyond those 1.5 eV. Within 1.5 eV of the Fermi level it is lowest (0.27) at +1.35 eV."]}, "run_times": {"this_property": ["Our DFT code, r²SCAN single point with density of states (4 atoms, 845 k-points, 4,761-point k-mesh for the density of states): 36 s on 4 vCPUs (AMD EPYC)."]}}